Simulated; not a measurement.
{"formula": "Nd2SiO5", "space_group": "P2_1/c", "property": "lattice thermal conductivity", "of": {"temperature_K": 600}, "method": {"name": "the phonons' Boltzmann equation with three-phonon, four-phonon and isotope scattering, and wave-like tunnelling between branches, on forces from r²SCAN", "program": "Our DFT code, phono3py 4.13 and FourPhonon 1.3, with our own scripts for the force constants", "known_error": "In our test of r²SCAN near 300 K on 7 crystals with such strongly damped phonons, it was typically a factor of 1.4 from the measured value, and mostly too low."}, "notes": ["The crystal is taken as perfectly ordered, and any mixing of its elements on one kind of site, as in a solid solution, would usually lower the conductivity, and greatly if their masses differ widely.", "The conductivity is a mean over directions, for the perfect lattice as it is at 0 K, whether or not that survives to this temperature.", "The force constants were fitted to the forces in 70 randomly displaced supercells, with Born charges found by perturbation theory in our DFT code with r²SCAN.", "The strongest bonds set the cubic forces' share, which says little of a loosely held atom.", "The carriers' medians are weighted by the heat that each mode carries, and that of the free path needn't be the product of the other two. These medians follow whichever modes still carry the heat, so more scattering can raise them.", "Branches are counted from the lowest at each wavevector.", "The phonons' mesh has 175 wavevectors, and a listed mode's share of the heat is that of all its equivalent wavevectors together. The modes nearest Γ also stand for the longer waves that the mesh misses, so their shares, and those of the lowest frequencies, depend on the mesh.", "Tunnelling between branches is in the conductivity, and is left out of the shares of the heat and of the medians.", "The 4f levels of Nd, which scatter phonons and hold heat in a real crystal, are left out.", "An element's sites are numbered in the order in which the structure lists them.", "Wavevectors q are in the reciprocal axes of the conventional cell.", "Our tests of these vibrations against measurement had no crystal with a partly filled 4f shell in the core.", "The remaining notes are on the crystal's structure and ground state.", "Nd is calculated as trivalent, with its 4f electrons held in the core, so their moment and levels are left out. Its PAW file is pslibrary's, regenerated with an added f projector that was set by agreement with VASP.", "The gap in r²SCAN is usually too narrow, but the 4f levels that are left out, above all Pr's and Tb's, can really lie inside a wide gap, and make the real one narrower still."], "caution": "Some of these results are doubtful; see the notes after them.", "structure": {"cell": {"a": 9.267, "b": 7.298, "c": 6.899, "beta": 108.3}, "sites": [["Nd", "4e", 0.0218, 0.124, 0.2348], ["Nd", "4e", 0.39, 0.1522, 0.0923], ["Si", "4e", 0.2985, 0.5826, 0.0436], ["O", "4e", 0.1169, 0.1231, 0.9536], ["O", "4e", 0.1182, 0.6347, 0.9937], ["O", "4e", 0.2956, 0.0692, 0.3655], ["O", "4e", 0.3653, 0.0389, 0.7512], ["O", "4e", 0.4069, 0.7434, 0.5584]], "relaxed_in": "r²SCAN", "starting_structure": "a calculated one from the Materials Project"}, "values": {"conductivity_W_per_m_K": 2.0, "conductivity_by_axis_W_per_m_K": {"a": 2.0, "b": 1.7, "c": 2.1}, "principal_conductivities_W_per_m_K": [1.7, 1.9, 2.4], "isotopically_pure_conductivity_W_per_m_K": 2.0, "conductivity_in_100_nm_grains_W_per_m_K": 1.7, "conductivity_by_axis_within_one_100_nm_grain_W_per_m_K": {"a": 1.7, "b": 1.6, "c": 1.9}, "frequency_below_which_heat_is_carried_in_100_nm_grains_cm-1": {"50%": 61, "90%": 265}, "percent_of_heat_by_the_lowest_three_branches_in_100_nm_grains": 68, "lattice_thermal_diffusivity_mm2_per_s": 0.73, "isochoric_heat_capacity_MJ_per_m3_K": 2.71, "heat_carriers": {"median_free_path_nm": 14, "median_speed_km_per_s": 3.0, "median_lifetime_ps": 3.7, "percent_of_heat_capacity_that_carries_half_the_heat": 0.49}, "frequency_below_which_heat_is_carried_cm-1": {"50%": 52, "90%": 199}, "percent_of_heat_by_frequency_cm-1": {"0 to 50": 48, "50 to 100": 31, "100 to 150": 8, "150 to 200": 3, "200 to 250": 1, "250 to 300": 1, "300 to 350": 0, "350 to 400": 1, "400 to 450": 1, "over 450": 5}, "percent_of_heat_by_branch": {"1": 22, "2": 28, "3": 23, "4": 2, "5": 2, "6": 1, "7 to 96": 22}, "modes_that_carry_the_most_heat": [{"branch": 3, "at": "q = (1/5, 0, 0)", "equivalent_wavevectors": 2, "frequency_cm-1": 44, "speed_km_per_s": 5.7, "lifetime_ps": 11, "percent_of_heat": 4.4}, {"branch": 3, "at": "q = (0, 0, 1/7)", "equivalent_wavevectors": 2, "frequency_cm-1": 48, "speed_km_per_s": 6.4, "lifetime_ps": 8.3, "percent_of_heat": 4.2}, {"branch": 2, "at": "q = (0, 0, 1/7)", "equivalent_wavevectors": 2, "frequency_cm-1": 26, "speed_km_per_s": 3.5, "lifetime_ps": 20, "percent_of_heat": 3.1}, {"branch": 2, "at": "q = (1/5, 0, 0)", "equivalent_wavevectors": 2, "frequency_cm-1": 27, "speed_km_per_s": 3.5, "lifetime_ps": 19, "percent_of_heat": 3.0}, {"branch": 1, "at": "q = (0, 1/5, 0)", "equivalent_wavevectors": 2, "frequency_cm-1": 29, "speed_km_per_s": 3.1, "lifetime_ps": 16, "percent_of_heat": 2.8}, {"branch": 2, "at": "q = (0, 1/5, 0)", "equivalent_wavevectors": 2, "frequency_cm-1": 35, "speed_km_per_s": 3.6, "lifetime_ps": 11, "percent_of_heat": 2.5}, {"branch": 3, "at": "q = (0, 1/5, 1/7)", "equivalent_wavevectors": 4, "frequency_cm-1": 67, "speed_km_per_s": 5.2, "lifetime_ps": 3.3, "percent_of_heat": 2.4}, {"branch": 2, "at": "q = (1/5, 0, −1/7)", "equivalent_wavevectors": 2, "frequency_cm-1": 28, "speed_km_per_s": 3.1, "lifetime_ps": 18, "percent_of_heat": 2.3}], "heat_capacity_weighted_anharmonic_linewidth_percent_of_frequency": 5.1, "cubic_forces_at_classical_thermal_displacements_percent_of_harmonic": 19, "four_phonon_percent_of_heat_carrying_phonons_scattering": 11, "tunnelling_percent_of_conductivity": 33}, "ground_state": {"method": "r²SCAN", "program": "our DFT code", "energy_above_hull_meV_per_atom": 0, "magnetic_order_without_4f_moments": "none"}, "notes_on_the_results": {"notes": ["The direction of the lowest principal value lies along b.", "The conductivity would be 10% higher without four-phonon scattering, and unchanged in the relaxation-time approximation.", "Our own correction for the longest sound waves, which phono3py's mesh samples poorly, gives 12% of the conductivity.", "The grains' walls are taken to scatter every phonon. The conductivity in grains includes 0.65 W/(m K) of tunnelling, which was calculated again with the walls' scattering added to the modes' widths. The values by axis within one grain include tunnelling.", "Tunnelling isn't calculated again for the mean values without four-phonon scattering and with one isotope of each element, but is held at 0.65 W/(m K).", "By the fitted force constants, the lowest optical mode at Γ is 91 cm⁻¹, with 77% of its kinetic energy on Nd (59% on Nd1 and 17% on Nd2) and 19% on O; and the lowest mode of the waves that double the cell, at q = (1/2, 1/2, 0), is 39 cm⁻¹, with 77% of its kinetic energy on Nd (58% on Nd2 and 19% on Nd1) and 18% on O. Under 40 cm⁻¹ the fit can be off by tens of cm⁻¹, and can hide a weak instability. A mode can be low because its atoms are heavy, so these shares needn't show which atom is held most loosely.", "At 600 K its phonons are strongly damped. Heat then also shifts their frequencies, which is left out, and can change the value by a third or more.", "A separate calculation of its harmonic spectrum, by frozen waves, found no imaginary mode at its own wavevectors.", "The remaining notes are on the crystal's structure and ground state.", "Learned potentials relaxed some other structures of this formula and put them higher, and DFT didn't calculate them, so one may still be lower."]}, "run_times": {"this_property": ["Drawing of randomly displaced supercells: 5 s on 4 vCPUs (AMD EPYC).", "Our DFT code, r²SCAN single point, 74 runs: from 10 s (96 atoms, 2 k-points) to 51 s (160 atoms, 6 k-points) on 16 vCPUs, summing to 28 min.", "Our DFT code, r²SCAN DFPT permittivity and Born charges with their ground state (32 atoms, 24 k-points): 3.2 min on 16 vCPUs (AMD EPYC).", "phono3py and FourPhonon, phonon Boltzmann transport with three-phonon scattering and randomly sampled four-phonon processes, after a fit of force constants to given forces (32 atoms, 175 three-phonon q-points): 11 min on 16 vCPUs (AMD EPYC).", "Together these used 11 vCPU-hours."]}}